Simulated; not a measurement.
{"formula": "Tl2CdSiTe4", "space_group": "I-42m", "property": "band gap", "method": {"name": "HSE06, without phonons or spin–orbit coupling, but for the values that name the coupling", "program": "dft", "known_error": "In our tests on 56 compounds of Tl, Pb or Bi, HSE06 without spin–orbit coupling missed the measured gap by 0.5 eV on average, and was usually too wide."}, "notes": ["HSE06's band edges were sought on its k-mesh, at points where the ground state's bands lie at or near their edges, and where its own levels pointed to a narrower gap. So a place that symmetry doesn't fix is usually taken from those bands, and is only rough.", "The change that spin–orbit coupling makes to the gap is from HSE06 made self-consistent with it.", "In our tests on 16 gaps under 4 eV, HSE06 with the coupling was 0.2 eV narrower than measured on average, and it can be 1 eV narrower in an ionic crystal.", "Coordinates of k are in the reciprocal axes of the conventional cell."], "structure": {"cell": {"a": 8.445, "c": 7.063}, "sites": [["Tl", "4c", 0, 0.5, 0], ["Cd", "2a", 0, 0, 0], ["Si", "2b", 0, 0, 0.5], ["Te", "8i", 0.1701, 0.1701, 0.2828]], "relaxed_in": "r²SCAN+rVV10", "starting_structure": "a calculated one, made by putting other elements into a structure from the Materials Project or the Crystallography Open Database and relaxing it with the learned potential PET-OMat"}, "values": {"band_gap_eV": 1.06, "gap_type": "direct", "valence_top_at": "near k = (1, 0, 0.1)", "conduction_bottom_at": "near k = (1, 0, 0.1)", "least_direct_gap_eV": 1.06, "band_gap_with_spin_orbit_eV": 0.83, "least_direct_gap_with_spin_orbit_eV": 0.83}, "ground_state": {"method": "r²SCAN+rVV10", "program": "dft", "energy_above_hull_meV_per_atom": 0, "band_gap_eV": 0.91, "band_gap_with_spin_orbit_eV": 0.68, "magnetic_order": "none"}, "run_times": {"this_property": ["HSE06 single point with band energies, 2 runs (8 atoms): 13 s (3×3×3 k-mesh, bands at 2 k-points) and 25 s (4×4×4 k-mesh, bands at 6 k-points) on 16 vCPUs (AMD EPYC).", "HSE06+SOC single point with band energies (8 atoms, 3×3×3 k-mesh, bands at 2 k-points): 74 s on 16 vCPUs (AMD EPYC).", "Together these used 30 vCPU-minutes."]}}